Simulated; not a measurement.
{"formula": "CdAlSbS", "space_group": "R3m", "property": "surface energy and band edges", "of": {"face": "(0 1 -1 8)", "terminations": ["half a plane of AlSb, with CdS at 0.19 Å beneath it as cut", "half a plane of AlSb, with CdS at 1.92 Å beneath it as cut"]}, "method": {"name": "r²SCAN+rVV10 on a slab, with HSE06 for the band edges that are marked so", "program": "dft", "known_error": "We haven't tested such a face's values against measurement."}, "notes": ["The cut leaves half of one plane on each side, and a face that ends in a whole plane can have very different values.", "The cut breaks 2.9 Cd–Sb (2.76 Å), 2.0 Al–Sb (2.62 Å), 2.0 Cd–S (2.62 Å) and 1.0 Al–S (2.29 Å) bonds per nm², for the two new faces together.", "The slab's two sides differ, so its energy and stress are their means, and any pair of numbers is in the order of the terminations.", "The slab is bare and stoichiometric. A learned potential (PET-OMat) chose its cut and starting positions, from which r²SCAN+rVV10 relaxed it, with its middle held. A reconstruction may have been missed.", "The remaining notes are on the crystal's structure and ground state.", "Without spin–orbit coupling, a narrow gap in r²SCAN+rVV10 of a compound of Sb, Te, Hg or Tl can be too wide as well as too narrow.", "With spin–orbit coupling a gap in r²SCAN+rVV10 is usually too narrow, so it needn't be nearer the real one than the gap without."], "caution": "Some of these results are doubtful; see the notes after them.", "values": {"mean_surface_energy_J_per_m2": 0.76, "ionisation_energy_eV": null, "electron_affinity_eV": null, "mean_tensile_surface_stress_averaged_over_directions_N_per_m": 0.6, "outer_atoms_move_out_from_slab_middle_A": [{"Al": -0.44, "Sb": 0.38}, {"Al": -0.5, "Sb": 0.32}]}, "structure": {"cell": {"a": 4.267, "c": 20.548}, "sites": [["Cd", "3a", 0, 0, 0], ["Al", "3a", 0, 0, 0.4883], ["Sb", "3a", 0, 0, 0.8657], ["S", "3a", 0, 0, 0.3769]], "relaxed_in": "r²SCAN+rVV10", "starting_structure": "a calculated one, made by putting other elements into a structure from the Materials Project or the Crystallography Open Database and relaxing it with the learned potential PET-OMat", "slab": {"atoms": 80, "thickness_A": 21.1, "surface_cell": {"a": 4.27, "b": 24.0, "gamma": 90.0}}}, "ground_state": {"method": "r²SCAN+rVV10", "program": "dft", "energy_above_hull_meV_per_atom": 36, "magnetic_order": "none"}, "notes_on_the_results": {"notes": ["Once relaxed, the slab seems to have an electric field inside, which tilts its levels from one face to the other. So its levels are unreliable, and aren't given as values.", "The slab has a gap of at most 0.2 eV, because its faces have states of their own or charge passes between them. Moments or a larger reconstruction could widen the gap and lower the energy.", "The surface stress isn't converged with thickness: a thinner slab gives 0.2 N/m.", "The values leave out spin–orbit coupling, which takes the crystal's gap from 0.64 to 0.44 eV, and can move both band edges.", "Another cut of this face, which the learned potential puts about as low or lower, wasn't calculated to the end or failed a check."]}, "run_times": {"this_property": ["The learned potential PET-OMat, first guess at the structure, which DFT may not use (4 atoms): 10 s on 4 vCPUs (Intel Xeon).", "The learned potential PET-OMat, screening and relaxations of candidate slabs, 4 runs (at most 128 atoms): from 37 s (1 face) to 2.2 min (12 faces) on 16 vCPUs, summing to 4.6 min.", "r²SCAN+rVV10 relaxation in a fixed cell (28 atoms, 12 k-points, cell with vacuum, 5 steps): 43 s on 16 vCPUs (AMD EPYC).", "r²SCAN+rVV10 single point (28 atoms, 16 k-points, cell with vacuum): 20 s on 16 vCPUs (AMD EPYC).", "r²SCAN+rVV10 single point, 3 runs (4 atoms): from 7 s (256 k-points) to 66 s (1,872 k-points) on 4 vCPUs, summing to 82 s.", "r²SCAN+rVV10 relaxation in a fixed cell, 6 runs (cell with vacuum): from 24 s (16 atoms, 36 k-points, 7 steps) to 5.0 min (80 atoms, 18 k-points, 6 steps) on 16 vCPUs (AMD EPYC), summing to 11 min.", "r²SCAN+rVV10 single point, 18 runs: from 12 s (16 atoms, 28 k-points, cell with vacuum) to 3.6 min (80 atoms, 39 k-points, cell with vacuum) on 16 vCPUs (AMD EPYC), summing to 20 min.", "r²SCAN+rVV10 single point, 4 runs: from 15 s (4 atoms, 280 k-points) to 67 s (4 atoms, 1,872 k-points) on 4 vCPUs (AMD EPYC), summing to 1.9 min.", "r²SCAN+rVV10 single point with band energies, 3 runs (cell with vacuum): from 50 s (24 atoms, 28 k-points, bands at 32 k-points) to 5.5 min (80 atoms, 39 k-points, bands at 15 k-points) on 16 vCPUs (AMD EPYC), summing to 7.3 min.", "r²SCAN+rVV10 single point with band energies (4 atoms, 196 k-points, bands at 1 k-point): 7 s on 4 vCPUs (AMD EPYC).", "HSE06 single point with band energies (4 atoms, 196 k-points, bands at 1 k-point): 28 s on 16 vCPUs (AMD EPYC).", "HSE06 single point, 3 runs (cell with vacuum): from 49 s (16 atoms, 16 k-points) to 4.3 min (56 atoms, 5 k-points) on 16 vCPUs (AMD EPYC), summing to 6.7 min.", "Together these used 14 vCPU-hours.", "These runs were for 5 cuts of its faces together."]}}